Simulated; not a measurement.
{"formula": "V2O3", "space_group": "R-3c", "property": "sound speeds, the Debye temperature, and rough estimates of the thermal conductivity", "method": {"name": "Christoffel's equation for sound, starting from the crystal as relaxed in AM05", "program": "VASP 6.6.1", "run_in": "AM05", "by_quantity": ["Debye temperature, longitudinal speed of sound, transverse speed of sound: AM05, from the elastic constants"], "in_general": "The elastic constants, from strained cells in the ground state's own method, give the speeds and the Debye temperature. Cahill's model gives the conductivity of a glass, and Slack's formula a rough one for the crystal, with no scattering calculated and the anharmonicity guessed from Poisson's ratio. In our test on 51 measured crystals, with r²SCAN's elastic constants, Slack's was typically off by a factor of 2.6, either way. The ground state's own program gives the stresses. Our own scripts fit the elastic constants to them, and apply the published formulas.", "caveats": ["The ground state's runs didn't search the filling of the open d or f shell, so a state of lower energy, perhaps with a gap, may have been missed."]}, "structure": {"cell": {"a": 4.773, "c": 14.242}, "sites": [["V", "12c", 0, 0, 0.1604], ["O", "18e", 0.3256, 0, 0.25]], "relaxed_in": "AM05", "starting_structure": "a measured one from the Crystallography Open Database"}, "values": {"longitudinal_sound_speed_of_a_polycrystal_in_km/s": 8.79, "shear_sound_speed_of_a_polycrystal_in_km/s": 4.76, "Debye_mean_of_the_sound_speeds_in_km/s": 5.27, "highest_sound_speed_in_any_direction_in_km/s": 9.51, "lowest_sound_speed_in_any_direction_in_km/s": 4.23, "acoustic_impedance_of_a_polycrystal_in_MRayl": 46.7, "Debye_temperature_from_the_elastic_constants_in_K": 745, "least_lattice_thermal_conductivity_at_300_K_by_Cahill's_model_in_W/(m_K)": 1.59, "lattice_thermal_conductivity_at_300_K_by_Slack's_formula_in_W/(m_K)": null}, "notes_on_the_results": {"notes": ["Sound, from the elastic constants by VASP's AM05: in a polycrystal 8.79 km/s lengthwise and 4.76 in shear, from a bulk modulus of 250 GPa, a shear modulus of 121 GPa and a density of 5.32 g/cm³. Its acoustic impedance is 46.7 MRayl.", "The three waves' speeds in km/s are 8.24, 5.64 and 4.26 along a; 8.98, 5.56 and 5.56 along c. Over all directions they range from 4.23 to 9.51.", "Debye temperature: 745 K, from a mean speed of 5.27 km/s, which is over the single crystal's directions and weights the slowest waves most.", "Cahill's model gives 1.59 W/(m K) at 300 K for the conductivity that its lattice would have as a glass, which is roughly the least that it could have.", "In AM05 it is a metal, whose electrons carry and scatter heat, so Slack's estimate is left out."]}, "run_times": {"this_calculation": ["The learned potential PET-OMat, finite-difference Hessian to precondition DFT's relaxation, 5 runs (10 atoms): 11 to 14 s each on 4 vCPUs (AMD EPYC), summing to 64 s.", "VASP, AM05 relaxation in a fixed cell for the elastic constants, 5 runs (10 atoms, 12×12×12 k-mesh, spin-polarised): from 8.0 min (3 steps) to 76 min (4 steps) on 16 vCPUs (AMD EPYC), summing to 3.6 h.", "Together these used 58 vCPU-hours."]}}